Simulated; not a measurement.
{"formula": "Na2LiSc3Se6", "space_group": "C2/m", "property": "relaxed structure and formation energy", "method": {"name": "r²SCAN", "program": "dft", "known_error": "On compounds other than oxides and halides in our tests, it missed measured formation enthalpies by 0.06 eV per atom and volumes by 1.6% on average. Its competing phases and elements may have used any of our builds. Put on one zero, their energies agreed within 0.13 meV per atom in nine of ten, but about one magnetic run in fifty ended in another state."}, "notes": ["A learned potential took the relaxation's first steps, and DFT finished it. No distortion of lower symmetry was looked for, except any that an order of spins or orbitals brings, so the crystal may be unstable against one.", "The hull is built from a list of measured and predicted phases of these elements, in the same method. Most of those were relaxed by a learned potential and then loosely by DFT, which in a few left the potential's cell as it was.", "In our tests the cohesive energies of 22 transition metals missed by 0.4 eV per atom on average, and a compound carries its elements' errors in proportion.", "A label such as Sc1 counts that element's sites, in the structure's order.", "Our list of phases has no other structure of this formula, so none was compared.", "The gap in r²SCAN is typically 20 to 30% too narrow, by our tests."], "values": {"formation_energy_eV_per_atom": -1.831, "energy_above_hull_meV_per_atom": 8, "cohesive_energy_eV_per_atom": 4.41, "band_gap_eV": 1.6, "gap_is_direct": false, "least_direct_gap_eV": 2.24, "density_g_per_cm3": 4.11, "volume_Å3_per_atom": 22.27, "magnetic_order": "none", "dimensions_of_bonding": 3, "is_polar": false, "nearest_neighbours_Å": {"Sc–Se": 2.71, "Li–Se": 2.89, "Na–Se": 2.93}, "neighbours": {"Na": "6 Se at 2.93 Å [NaSe₆ octahedron, angles 84 to 96°]", "Li": "6 Se at 2.89 Å [LiSe₆ octahedron, angles 84 to 96°]", "Sc1": "6 Se (4 at 2.71 and 2 at 2.75 Å) [ScSe₆ octahedron]", "Sc2": "6 Se (4 at 2.71 and 2 at 2.74 Å) [ScSe₆ octahedron]", "Se1": "3 Sc (2 at 2.71 and 1 at 2.75 Å), 1 Li at 2.89 Å and 2 Na at 2.93 Å", "Se2": "3 Sc (2 at 2.71 and 1 at 2.74 Å), 1 Li at 2.89 Å and 2 Na at 2.93 Å"}, "shortest_distances_of_other_pairs_Å": {"Na–Na": 3.9, "Sc–Sc": 3.91, "Na–Li": 3.91}, "lowest_mixture_of_other_formulas": [{"formula": "NaScSe2", "space_group": "R-3m", "share_of_atoms": 0.667, "formation_energy_eV_per_atom": -1.843, "structure_is_by_analogy": true}, {"formula": "LiScSe2", "space_group": "R-3m", "share_of_atoms": 0.333, "formation_energy_eV_per_atom": -1.831, "structure_is_by_analogy": true}], "energy_above_that_mixture_meV_per_atom": 8}, "structure": {"cell": {"a": 6.772, "b": 11.729, "c": 7.097, "beta": 108.53}, "sites": [["Na", "4g", 0, 0.3336, 0], ["Li", "2a", 0, 0, 0], ["Sc", "2d", 0, 0.5, 0.5], ["Sc", "4h", 0, 0.167, 0.5], ["Se", "4i", 0.2368, 0, 0.7261], ["Se", "8j", 0.2443, 0.3358, 0.7255]], "relaxed_in": "r²SCAN", "before_relaxation": {"source": "a calculated one from the Alexandria database", "space_group": "C2/m", "cell": {"a": 6.794, "b": 11.766, "c": 7.154, "beta": 108.42}, "sites": [["Na", "4g", 0, 0.3337, 0], ["Li", "2a", 0, 0, 0], ["Sc", "2d", 0, 0.5, 0.5], ["Sc", "4h", 0, 0.1673, 0.5], ["Se", "4i", 0.2358, 0, 0.7258], ["Se", "8j", 0.2445, 0.3362, 0.7251]]}}, "notes_on_the_results": {"notes": ["Through its 6 Se, Na shares edges with 3 Na, 3 Li and 6 Sc, and corners with 6 Sc. Through its 6 Se, Li shares edges with 6 Na and 6 Sc, and corners with 6 Sc. Through its 6 Se, each Sc shares edges with 4 Na, 2 Li and 6 Sc, and corners with 4 Na and 2 Li.", "The formation energy is relative to bcc Na, bcc Li, hcp Sc (ferromagnetic in r²SCAN, unlike the real metal; the moments lower that metal by about 40 meV per Sc atom) and trigonal Se.", "No moments survive from a start with parallel spins.", "The band gap is indirect, from Γ to the zone-boundary point k = (0, 1, 0). The least direct gap lies at a point near k = (0, 0.73, 0.01). Here k is in the reciprocal axes of the conventional cell."]}, "run_times": {"relaxation_and_ground_state": ["The learned potential PET-MAD, first guess at the structure, which DFT may not use (12 atoms): 18 s on 4 vCPUs (AMD EPYC).", "r²SCAN single point, 2 runs (12 atoms): 19 s (36 k-points, spin-polarised) and 48 s (160 k-points) on 4 vCPUs (Intel Xeon).", "r²SCAN relaxation (12 atoms, 36 k-points, 3 steps): 17 s on 4 vCPUs (Intel Xeon).", "r²SCAN single point with band energies (12 atoms, 36 k-points, bands at 64 k-points): 11 s on 16 vCPUs (Intel Xeon).", "r²SCAN single point with band energies, 2 runs (12 atoms, 36 k-points): 15 s (bands at 15 k-points) and 33 s (bands at 33 k-points) on 4 vCPUs (Intel Xeon).", "Together these used 13 vCPU-minutes."]}}